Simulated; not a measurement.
{"formula": "PtAu(SO4)2", "space_group": "C2/m", "property": "surface energy and band edges", "of": {"face": "(1 0 -1)", "termination": "O, with 3 O at 0.39 Å beneath it as cut"}, "method": {"name": "r²SCAN on a slab, with HSE06 for the band edges that are marked so", "program": "dft", "known_error": "Magnets with a gap are untested, and on ten faces of other crystals ionisation energies were on average 0.8 eV too low in r²SCAN and 0.4 eV off in HSE06, and up to 1.7 and 1.1 too low."}, "notes": ["The slab was started in the crystal's magnetic order, and no other was tried at the face.", "The band edges are the crystal's own, and leave out the face's states in the gap.", "The moments are sizes, for each element's outermost atoms, however deep those lie. Each is within a sphere whose radius is about 0.4 of its atom's shortest bond, so a change in that bond at the face changes the value by that alone.", "The cut breaks 3.8 Pt–O (2.37 Å) bonds per nm², for the two new faces together.", "The slab's atoms weren't shaken in DFT, so any distortion that orders the orbitals at the face may have been missed. In our tests with a U on six faces whose ions have a choice of orbitals, shaking lowered two surface energies, by 12 and 23%.", "The slab is bare and stoichiometric. A learned potential (PET-OMat) chose its cut and starting positions, from which r²SCAN relaxed it, with its middle held. A reconstruction may have been missed.", "The remaining notes are on the crystal's structure and ground state.", "With spin–orbit coupling a gap in r²SCAN is usually too narrow, so it needn't be nearer the real one than the gap without.", "The magnetic orders were compared without spin–orbit coupling, which is strong on Pt, and can change which is lowest.", "r²SCAN can choose the wrong magnetic order, or give one to a crystal that really has none."], "caution": "Some of these results are doubtful; see the notes after them.", "values": {"surface_energy_J_per_m2": null, "ionisation_energy_eV": 7.39, "electron_affinity_eV": 6.67, "ionisation_energy_hse06_eV": 7.86, "electron_affinity_hse06_eV": 6.14, "gap_at_face_eV": 0.33, "empty_surface_states_below_conduction_bottom_eV": 0.38, "tensile_surface_stress_averaged_over_directions_N_per_m": 0.6, "outer_atoms_move_out_from_slab_middle_A": {"O": -0.04}, "moment_within_spheres_of_topmost_atoms_μB": {"Pt": 0.45}, "their_moment_within_spheres_in_the_crystal_μB": {"Pt": 0.53}}, "structure": {"cell": {"a": 8.718, "b": 5.131, "c": 8.217, "beta": 105.29}, "sites": [["Pt", "2a", 0, 0, 0], ["Au", "2c", 0, 0, 0.5], ["S", "4i", 0.3305, 0, 0.7973], ["O", "4i", 0.2368, 0, 0.6201], ["O", "4i", 0.2453, 0, 0.9262], ["O", "8j", 0.0625, 0.2645, 0.1878]], "relaxed_in": "r²SCAN", "starting_structure": "a calculated one from the Alexandria database", "slab": {"atoms": 144, "thickness_A": 20.2, "surface_cell": {"a": 5.13, "b": 20.57, "gamma": 90.0}}}, "ground_state": {"method": "r²SCAN", "program": "dft", "energy_above_hull_meV_per_atom": 83, "magnetic_order": "antiferromagnetic"}, "notes_on_the_results": {"notes": ["Relaxed in a learned potential, the crystal would itself distort in this face's cell. That may have lowered the surface energy by up to 0.03 J/m², so it isn't given as a value. The slab's free planes may have distorted too, so its other values are less sure.", "The face is weakly bound and r²SCAN lacks long-range dispersion forces, so its surface energy may be too low.", "The values leave out spin–orbit coupling, which takes the crystal's gap from 0.71 to 0.59 eV, and can move both band edges.", "The remaining notes are on the crystal's structure and ground state.", "Without a U, the gap in r²SCAN of a compound with moments on an open d shell can be several times too narrow."]}, "run_times": {"this_property": ["The learned potential PET-OMat, first guess at the structure, which DFT may not use (24 atoms): 13 s on 4 vCPUs (AMD EPYC).", "The learned potential PET-OMat, screening and relaxations of candidate slabs, 3 runs: from 7.7 min (at most 96 atoms, 1 face) to 14 min (at most 96 atoms, 9 faces) on 16 vCPUs (AMD EPYC), summing to 31 min.", "r²SCAN relaxation in a fixed cell, 4 runs (spin-polarised, cell with vacuum): from 4.2 min (144 atoms, 10 k-points, 8 steps) to 10 min (96 atoms, 9 k-points, 10 steps) on 16 vCPUs, summing to 29 min.", "r²SCAN single point, 7 runs (spin-polarised): from 20 s (24 atoms, 120 k-points) to 10 min (144 atoms, 12 k-points, cell with vacuum) on 16 vCPUs, summing to 24 min.", "r²SCAN single point with band energies, 4 runs (spin-polarised): from 13 s (24 atoms, 30 k-points, bands at 1 k-point) to 20 min (144 atoms, 12 k-points, bands at 17 k-points, cell with vacuum) on 16 vCPUs (Intel Xeon), summing to 37 min.", "HSE06 single point with band energies (24 atoms, 30 k-points, bands at 6 k-points, spin-polarised): 3.2 min on 16 vCPUs (Intel Xeon).", "HSE06 single point (96 atoms, 4 k-points, spin-polarised, cell with vacuum): 25 min on 16 vCPUs (Intel Xeon).", "Together these used 40 vCPU-hours.", "These runs were for 2 cuts of its faces together."]}}